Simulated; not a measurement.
{"formula": "Ti3Cu4", "space_group": "I4/mmm", "property": "magnetic moments under pressure", "method": {"name": "r²SCAN, from cells of slightly less and more volume with the shape and atoms relaxed, at 0 K", "program": "dft", "known_error": "In our tests of r²SCAN on three strongly magnetic metals, the net moment's fall with pressure was within 12% of the measured one in two of them, but three times too small in YFe₂, and in 29 crystals whose d ln m/d ln V was 1 or more, another meta-GGA found no magnetic order in half, and typically differed by a factor of two in the rest."}, "notes": ["The remaining notes are on the crystal's structure and ground state.", "r²SCAN can give a metal moments that are too large, or that the real one lacks, and can choose the wrong order."], "caution": "The crystal's structure or ground state is in some doubt; see the notes after the results.", "structure": {"cell": {"a": 3.113, "c": 19.793}, "sites": [["Ti", "2a", 0, 0, 0], ["Ti", "4e", 0, 0, 0.293], ["Cu", "4e", 0, 0, 0.1342], ["Cu", "4e", 0, 0, 0.4295]], "relaxed_in": "r²SCAN", "starting_structure": "a measured one from the Crystallography Open Database"}, "values": {"log_moment_slope_with_log_volume": 1.34, "hydrostatic_bulk_modulus_GPa": 148}, "ground_state": {"method": "r²SCAN", "program": "dft", "energy_above_hull_meV_per_atom": 0, "magnetic_order": "antiferromagnetic", "kind_of_order_is_decided_in_this_method": false}, "notes_on_the_results": {"notes": ["With 2% less and more volume (steps of 0.02 in ln V), and the shape and atoms relaxed, in the same magnetic order, the pressure changes by +3.10 and −2.84 GPa, which is a bulk modulus of 148 GPa. Each 1% of volume changes a by 0.34% and c by 0.33%.", "The integral of the spin density's size, which is 0.10 μB per atom, changes by −2.50% when squeezed and by +2.84% when stretched, so d ln m/d ln V is 1.34.", "The remaining notes are on the crystal's structure and ground state.", "The magnetic order is undecided, since the lowest states are too close to rank with confidence."]}, "run_times": {"this_property": ["r²SCAN relaxation in a fixed cell, 5 runs (14 atoms, 484 k-points, spin-polarised): from 62 s (1 step) to 2.0 min (4 steps) on 16 vCPUs, summing to 7.7 min."]}}